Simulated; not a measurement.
{"formula": "Rb5PdO2I", "space_group": "P4/mmm", "property": "relaxed structure and formation energy", "method": {"name": "r²SCAN+rVV10", "program": "dft"}, "notes": ["A learned potential took the relaxation's first steps, and DFT finished it. No distortion of lower symmetry was looked for, except any that an order of spins or orbitals brings, so the crystal may be unstable against one.", "The values with spin–orbit coupling rest on a further run, with no atom moved. All the others leave it out.", "The hull is built from a list of measured and predicted phases of these elements, in the same method. Most of those were relaxed by a learned potential and then loosely by DFT, which in a few left the potential's cell as it was.", "In our tests the cohesive energies of 22 transition metals missed by 0.4 eV per atom on average, and a compound carries its elements' errors in proportion.", "A label such as Rb1 counts that element's sites, in the structure's order.", "Our list of phases has no other structure of this formula, so none was compared."], "caution": "Some of these results are doubtful; see the notes after them.", "structure": {"cell": {"a": 5.538, "c": 9.464}, "sites": [["Rb", "1a", 0, 0, 0], ["Rb", "4i", 0, 0.5, 0.2927], ["Pd", "1b", 0, 0, 0.5], ["O", "2g", 0, 0, 0.2815], ["I", "1c", 0.5, 0.5, 0]], "relaxed_in": "r²SCAN+rVV10", "before_relaxation": {"source": "a calculated one from the Alexandria database", "space_group": "P4/mmm", "cell": {"a": 5.682, "c": 9.643}, "sites": [["Rb", "1a", 0, 0, 0], ["Rb", "4i", 0, 0.5, 0.2937], ["Pd", "1b", 0, 0, 0.5], ["O", "2g", 0, 0, 0.2822], ["I", "1c", 0.5, 0.5, 0]]}}, "values": {"formation_energy_eV_per_atom": -1.108, "energy_above_hull_meV_per_atom": 42, "cohesive_energy_eV_per_atom": 2.86, "band_gap_eV": 0.45, "gap_is_direct": false, "least_direct_gap_eV": 0.55, "density_g_per_cm3": 3.96, "volume_Å3_per_atom": 32.25, "magnetic_order": "none", "formation_energy_with_spin_orbit_eV_per_atom": -1.104, "band_gap_with_spin_orbit_eV": 0.4, "least_direct_gap_with_spin_orbit_eV": 0.52, "dimensions_of_bonding": 3, "is_polar": false, "nearest_neighbours_Å": {"Pd–O": 2.07, "Rb–O": 2.66, "Rb–I": 3.92}, "neighbours": {"Rb1": "2 O at 2.66 Å (180° apart), 4 I at 3.92 Å and 8 Rb at 3.92 Å [RbO₂I₄ octahedron]", "Rb2": "2 O at 2.77 Å (176° apart), 2 Pd at 3.39 Å, 7 Rb at 3.92 Å and 2 I at 3.92 Å", "Pd": "2 O at 2.07 Å (180° apart)", "O": "1 Pd at 2.07 Å and 5 Rb (1 at 2.66 and 4 at 2.77 Å) [OPdRb₅ octahedron]", "I": "12 Rb at 3.92 Å [IRb₁₂ cuboctahedron]"}, "lowest_mixture_of_other_formulas": [{"formula": "Rb3OI", "space_group": "P6_3/mmc", "share_of_atoms": 0.556, "formation_energy_eV_per_atom": -1.397}, {"formula": "Rb2O", "space_group": "Fm-3m", "share_of_atoms": 0.333, "formation_energy_eV_per_atom": -1.123, "structure_is_from": "the Materials Project"}, {"formula": "Pd", "share_of_atoms": 0.111}], "energy_above_that_mixture_meV_per_atom": 42}, "notes_on_the_results": {"notes": ["With a gap as narrow as this crystal's, r²SCAN+rVV10 can put the wrong valley lowest, as it does in Ge.", "The formation energy is relative to bcc Rb, fcc Pd (ferromagnetic in r²SCAN+rVV10, unlike the real metal; the moments lower that metal by about 10 meV per Pd atom), O₂ molecules and solid I₂.", "No moments survive from a start with parallel spins.", "The band gap is indirect, from Z to X. The least direct gap lies at X.", "In r²SCAN+rVV10, a gap as narrow as this crystal's is often half the real one, or less."], "on_the_method": {"known_error": "On compounds with a large volume per atom in our tests, it missed measured formation enthalpies by 0.06 eV per atom and volumes by 1.7% on average. Its competing phases and elements may have used any of our builds. Put on one zero, their energies agreed within 0.13 meV per atom in nine of ten, but about one magnetic run in fifty ended in another state."}}, "run_times": {"relaxation_and_ground_state": ["The learned potential PET-MAD, first guess at the structure, which DFT may not use (9 atoms): 12 s on 4 vCPUs (AMD EPYC).", "r²SCAN+rVV10 single point, 3 runs (9 atoms): from 5 s (75 k-points) to 15 s (36 k-points, spin-polarised) on 4 vCPUs (Intel Xeon), summing to 31 s.", "r²SCAN+rVV10 relaxation (9 atoms, 64 k-points, 4 steps): 21 s on 4 vCPUs (Intel Xeon).", "r²SCAN+rVV10 single point with band energies (9 atoms, 72 k-points, bands at 63 k-points): 9 s on 16 vCPUs (Intel Xeon).", "r²SCAN+rVV10 single point with band energies, 2 runs (9 atoms, 72 k-points): 7 s (bands at 9 k-points) and 12 s (bands at 21 k-points) on 4 vCPUs (Intel Xeon).", "r²SCAN+rVV10+SOC single point with band energies (9 atoms, 75 k-points, bands at 11 k-points): 8 s on 16 vCPUs (Intel Xeon).", "Together these used 10 vCPU-minutes."]}}